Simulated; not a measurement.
{"formula": "Cs2Cu3SnF12", "space_group": "P2_1/c", "property": "effective masses", "method": {"name": "r²SCAN without spin–orbit coupling or phonons, as the bare bands' conductivity masses, averaged over each edge's carriers at 300 K", "program": "The DFT code and BoltzTraP2 26.3.1"}, "notes": ["A carrier's mass is the harmonic mean over directions.", "The distance to the next band is the least at one k-point, among the states within 0.1 eV of the edge.", "The moments are held in their order, which a real crystal may have lost at 300 K. Another order, even of nearly the same energy, can halve or double a heavy mass.", "Values are capped at 50 mₑ. A heavier mass is only rough, and the interpolation's noise can make it far too light.", "Coordinates of k are in the reciprocal axes of the conventional cell.", "The remaining notes are on the crystal's structure and ground state.", "r²SCAN can choose the wrong magnetic order, or give one to a crystal that really has none."], "caution": "Some of these results are doubtful; see the notes after them.", "structure": {"cell": {"a": 7.956, "b": 7.073, "c": 12.257, "beta": 121.28}, "sites": [["Cs", "4e", 0.3251, 0.0013, 0.6093], ["Cu", "2a", 0, 0, 0], ["Cu", "4e", 0.0098, 0.2306, 0.2563], ["Sn", "2b", 0.5, 0, 0], ["F", "4e", 0.0263, 0.7086, 0.606], ["F", "4e", 0.0514, 0.5229, 0.8143], ["F", "4e", 0.082, 0.1771, 0.1343], ["F", "4e", 0.3336, 0.5421, 0.5738], ["F", "4e", 0.3316, 0.6667, 0.354], ["F", "4e", 0.3488, 0.2262, 0.9053]], "relaxed_in": "r²SCAN", "starting_structure": "a calculated one from the Materials Project"}, "values": {"electron_mass_mₑ": 11, "electron_masses_by_direction_mₑ": {"along b": 6.2, "along c": 9.3, "normal to the bc plane": "over 50"}, "electron_density_of_states_mass_mₑ": 9.0, "effective_density_of_conduction_states_at_300_K_per_cm3": 6.8e+20, "conduction_bottom_at": "zone-boundary point k = (0.5, 0, −0.5)", "distance_to_the_next_conduction_band_of_its_spin_eV": 0.2, "hole_mass_mₑ": 18, "hole_masses_by_direction_mₑ": {"along a": 6.8, "along b": "over 50", "normal to the ab plane": "over 50"}, "hole_density_of_states_mass_mₑ": 12, "effective_density_of_valence_states_at_300_K_per_cm3": 1e+21, "valence_top_at": "Γ", "distance_to_the_next_valence_band_of_its_spin_eV": 0.04}, "ground_state": {"method": "r²SCAN", "program": "dft", "energy_above_hull_meV_per_atom": 0, "magnetic_order": "antiferromagnetic"}, "notes_on_the_results": {"notes": ["The conduction band comes within 0.02 eV of its bottom at the zone-boundary point k = (0, 0, 0.5) too.", "Electrons, whose edge lies at the zone-boundary point k = (0.5, 0, −0.5): 6.22 mₑ along b, 9.28 along c and 1200 normal to the bc plane, with a harmonic mean of 11.1. Their band comes within 0.02 eV of that edge at the zone-boundary point k = (0, 0, 0.5), where the gap counts as direct. Their density-of-states mass, with all bands and valleys, is 9.05 mₑ. At the edge's own wavevector, the next band of its spin lies 0.41 eV higher. Among the states within 0.1 eV of the edge, that vertical distance falls to about 0.20 eV.", "The valence band comes within 0.02 eV of its top at the zone-boundary point k = (0, 0, 0.5) too.", "Holes, whose edge lies at Γ: 6.82 mₑ along a, 76 along b and 120 normal to the ab plane, with a harmonic mean of 17.9. Their band comes within 0.02 eV of that edge at the zone-boundary point k = (0, 0, 0.5), where the gap counts as direct. Their density-of-states mass, with all bands and valleys, is 11.6 mₑ. At the edge's own wavevector, the next band of its spin lies 0.14 eV lower. Among the states within 0.1 eV of the edge, that vertical distance falls to about 0.04 eV.", "The gap of these bands, 1.48 eV, is well under HSE06's, 4.90, but HSE06 can overstate the gaps of such compounds, so either may be the nearer.", "The remaining notes are on the crystal's structure and ground state.", "A non-collinear magnetic order, of which none was calculated, is likely to be lower.", "Without a U, the gap in r²SCAN of a compound with moments on an open d shell can be several times too narrow."], "on_the_method": {"known_error": "We have no test on magnets or on bands as narrow as its electrons' and holes', whose masses depend strongly on the functional, and whose real carriers often hop as small polarons."}}, "run_times": {"this_property": ["r²SCAN single point with band energies, 6 runs (36 atoms, 72 k-points, spin-polarised): from 79 s (bands at 46 k-points) to 2.7 min (bands at 160 k-points) on 16 vCPUs (AMD EPYC), summing to 14 min.", "BoltzTraP2, band interpolation and Boltzmann transport (36 atoms, 10 bands, 284 irreducible k-points): 3 s on 4 vCPUs (AMD EPYC).", "Together these used 3.8 vCPU-hours."]}}